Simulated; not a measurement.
{"formula": "CuInBr4", "space_group": "P-42c", "property": "effective masses", "method": {"name": "r²SCAN+rVV10 without spin–orbit coupling or phonons, as the bare bands' conductivity masses, averaged over each edge's carriers at 300 K", "program": "The DFT code and BoltzTraP2 26.3.1"}, "notes": ["A carrier's mass is the harmonic mean over directions.", "The distance to the next band is the least at one k-point, among the states within 0.1 eV of the edge.", "Spin–orbit coupling on its heavy atoms can change the masses markedly.", "The remaining notes are on the crystal's structure and ground state.", "r²SCAN binds monovalent Cu in halides too weakly against divalent Cu and the metal, by 0.3 to 0.5 eV for each Cu atom in our tests against measurement. So it makes the real CuCl, CuBr and CuI unstable, and halides with less Cu too stable.", "r²SCAN+rVV10 puts Cu's and Ag's filled d levels too high, so such a compound's gap is typically 1 to 2 eV too narrow, and can close."], "caution": "Some of these results are doubtful; see the notes after them.", "structure": {"cell": {"a": 5.632, "c": 11.194}, "sites": [["Cu", "2e", 0, 0, 0], ["In", "2b", 0.5, 0, 0.25], ["Br", "8n", 0.2654, 0.2433, 0.62]], "relaxed_in": "r²SCAN+rVV10", "starting_structure": "a calculated one, made by putting other elements into a structure from the Materials Project or the Crystallography Open Database and relaxing it with the learned potential PET-OMat"}, "values": {"electron_mass_mₑ": 0.39, "electron_masses_by_direction_mₑ": {"in the ab plane": 0.38, "along c": 0.43}, "electron_density_of_states_mass_mₑ": 0.37, "effective_density_of_conduction_states_at_300_K_per_cm3": 5.7e+18, "conduction_bottom_at": "Γ", "distance_to_the_next_conduction_band_eV": 0.67, "hole_mass_mₑ": 6.2, "hole_masses_by_direction_mₑ": {"in the ab plane": 6.7, "along c": 5.5}, "hole_density_of_states_mass_mₑ": 10, "effective_density_of_valence_states_at_300_K_per_cm3": 7.9e+20, "valence_top_at": "Γ", "distance_to_the_next_valence_band_eV": 0.0}, "ground_state": {"method": "r²SCAN+rVV10", "program": "dft", "energy_above_hull_meV_per_atom": 44, "magnetic_order": "none"}, "notes_on_the_results": {"notes": ["The gap of these bands, 1.36 eV, is well under HSE06's with spin–orbit coupling, 2.55, so their edges may be other states than the real ones, or have other shapes."], "on_the_method": {"known_error": "We have no test on bands as narrow as its holes', whose masses depend strongly on the functional, and whose real carriers often hop as small polarons."}}, "run_times": {"this_property": ["r²SCAN+rVV10 single point with band energies, 2 runs (12 atoms, 32 k-points): 22 s (bands at 28 k-points) and 24 s (bands at 26 k-points) on 4 vCPUs (Intel Xeon).", "r²SCAN+rVV10 single point with band energies, 4 runs (12 atoms, 32 k-points): from 31 s (bands at 199 k-points) to 52 s (bands at 320 k-points) on 16 vCPUs (Intel Xeon), summing to 2.5 min.", "BoltzTraP2, band interpolation and Boltzmann transport (12 atoms, 10 bands, 350 irreducible k-points): 8 s on 4 vCPUs (AMD EPYC).", "Together these used 44 vCPU-minutes."]}}